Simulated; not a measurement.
{"formula": "Sr3Al2P4", "space_group": "Pnnm", "property": "orbital make-up of the electronic states", "method": {"name": "r²SCAN+rVV10, with Löwdin's projections of the states", "program": "our DFT code", "known_error": "In our tests on 61 crystals, our DFT code and VASP agreed within 0.05 eV on a centre and 1 point on a share nine times in ten, but another choice of orbitals often changes a share by 10 to 60% of itself, and typically moves a centre by 0.1 eV, or by 0.3 for an early metal's d and 0.7 for a metal's p."}, "notes": ["Our DFT code projects the states on free atoms' orbitals, made orthogonal by Löwdin's method, and our own script averages over energy, so counts and shares are approximate.", "A shell's centre is the mean energy of the middle 80% of its filled states, over all its element's atoms, and its marks are the means around their 10% and 90% points. Its count includes its share of the bonds, so a formally empty shell has one too.", "Energies are from the valence-band top, and states are counted down to −17 eV. A shell may have gaps between its marks, so its centre is a mean and needn't be a level. Weight in a distant band can pull a mark far out, and the centre too.", "The shares of the highest filled and the lowest empty state are means over any states that are degenerate with them. Those within 0.3 eV can differ, since a flatter band nearby can outweigh that state.", "The rest of the states lies in shells that aren't named, such as most elements' outer s, or in no orbital, as between the atoms. Most metals' empty p shells aren't projected on, so their neighbours' counts and shares take in part of that weight.", "The empty d shell of Sr is projected on for the shares, and not for the counts.", "The d shell of Sr is wide enough to take in part of the neighbours' states, so its weight in the filled states can be too high."], "caution": "The crystal's structure or ground state is in some doubt; see the notes after the results.", "structure": {"cell": {"a": 6.997, "b": 15.766, "c": 4.081}, "sites": [["Sr", "2a", 0, 0, 0], ["Sr", "4g", 0.3006, 0.2038, 0], ["Al", "4g", 0.1176, 0.421, 0], ["P", "4g", 0.2203, 0.5649, 0], ["P", "4g", 0.2718, 0.8446, 0]], "relaxed_in": "r²SCAN+rVV10", "starting_structure": "a guess, made by putting other elements into another crystal's structure, and relaxing or resizing it with learned potentials"}, "values": {"filled_shells": {"Al 3p": {"electrons_per_atom": 1.8, "centre_eV": null, "lower_mark_eV": null, "upper_mark_eV": -1.9}, "P 3p": {"electrons_per_atom": 4.5, "centre_eV": -2.0, "lower_mark_eV": -4.2, "upper_mark_eV": -0.8}}, "shares_within_0.3_eV_of_the_valence_band_top_percent": {"P 3p": 86, "Sr 4d": 10, "Al 3p": 1, "the rest": 3}, "shares_within_0.3_eV_of_the_conduction_band_bottom_percent": {"Sr 4d": 50, "Al 3p": 13, "P 3p": 11, "the rest": 26}, "shares_of_the_highest_filled_state_percent": {"P 3p": 92, "Sr 4d": 6, "the rest": 3}, "shares_of_the_lowest_empty_state_percent": {"Sr 4d": 54, "P 3p": 10, "Al 3p": 10, "the rest": 25}}, "ground_state": {"method": "r²SCAN+rVV10", "program": "our DFT code", "energy_above_hull_meV_per_atom": 29, "magnetic_order": "none"}, "notes_on_the_results": {"notes": ["Part of Al 3p lies far down, among the s bands, which pull its lower mark down to −9.9 eV, and can pull its centre too, which comes out at −4.88 eV, so neither is given as a value.", "The remaining notes are on the crystal's structure and ground state.", "The crystal lies 29 meV per atom above another structure of this formula, one from the Materials Project in space group C2/c.", "At its size, the gap in r²SCAN+rVV10 is typically 20 to 40% too narrow, by our tests, and can be under half the real one."]}, "run_times": {"this_property": ["Our DFT code, r²SCAN+rVV10 single point with density of states, 2 runs (18 atoms, 72 k-points, 448-point k-mesh for the density of states): 37 to 41 s each on 16 vCPUs (AMD EPYC).", "Of these, the runs added for the analysis of the shells (methods run: r²SCAN+rVV10) used 11 vCPU-minutes.", "Of these, the runs added for the analysis of the band edges (methods run: r²SCAN+rVV10) used 9.9 vCPU-minutes.", "A calculation may also rest on runs that weren't added for it."]}}